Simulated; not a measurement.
{"formula": "C13H11NSSe", "space_group": "P-1", "property": "band gap under pressure", "method": {"name": "r²SCAN+rVV10, from cells of slightly less and more volume with the shape and atoms relaxed, at 0 K", "program": "dft", "known_error": "In our tests of r²SCAN on nine mostly stiff crystals without moments, the gap's dE/d ln V was on average 1.0 eV from the measured one and its dE/dP 7 meV per GPa, though a soft crystal's error per GPa can be many times that."}, "notes": ["Its molecules, chains or layers are only weakly bound to one another, so the modulus, and any slope per GPa, is rough.", "The remaining notes are on the crystal's structure and ground state.", "In a crystal of molecules, the gap in r²SCAN+rVV10 was typically 35 to 45% narrower than by G₀W₀ in our tests."], "values": {"gap_slope_with_pressure_meV_per_GPa": -95.7, "gap_slope_with_log_volume_eV": 1.1, "least_direct_gap_slope_with_log_volume_eV": 1.15, "hydrostatic_bulk_modulus_GPa": 11.5}, "structure": {"cell": {"a": 8.553, "b": 8.679, "c": 9.138, "alpha": 75.76, "beta": 70.74, "gamma": 62.7}, "sites": [["C", "2i", 0.1215, 0.1902, 0.4589], ["C", "2i", 0.1222, 0.0655, 0.5956], ["C", "2i", 0.1312, 0.9571, 0.708], ["C", "2i", 0.1865, 0.3298, 0.8052], ["C", "2i", 0.1897, 0.4803, 0.8238], ["C", "2i", 0.2282, 0.1835, 0.9179], ["C", "2i", 0.2333, 0.4908, 0.9561], ["C", "2i", 0.2722, 0.6548, 0.0932], ["C", "2i", 0.2729, 0.189, 0.0471], ["C", "2i", 0.2757, 0.3427, 0.071], ["C", "2i", 0.3153, 0.517, 0.2153], ["C", "2i", 0.3164, 0.3605, 0.2024], ["C", "2i", 0.3598, 0.7543, 0.3367], ["H", "2i", 0.0364, 0.3242, 0.4862], ["H", "2i", 0.0768, 0.1646, 0.372], ["H", "2i", 0.1473, 0.8565, 0.806], ["H", "2i", 0.1549, 0.3216, 0.7026], ["H", "2i", 0.1617, 0.5933, 0.7372], ["H", "2i", 0.2267, 0.0652, 0.9004], ["H", "2i", 0.2228, 0.8538, 0.3378], ["H", "2i", 0.2684, 0.7797, 0.0997], ["H", "2i", 0.3094, 0.075, 0.1319], ["H", "2i", 0.4036, 0.7662, 0.4311], ["H", "2i", 0.4559, 0.768, 0.2268], ["N", "2i", 0.2334, 0.6429, 0.9703], ["Se", "2i", 0.3756, 0.1703, 0.3639], ["S", "2i", 0.3655, 0.538, 0.3786]], "relaxed_in": "r²SCAN+rVV10", "starting_structure": "a measured one from the Crystallography Open Database"}, "ground_state": {"method": "r²SCAN+rVV10", "program": "dft", "energy_above_hull_meV_per_atom": 273, "band_gap_eV": 2.29, "magnetic_order": "none"}, "notes_on_the_results": {"notes": ["With 2% less and more volume (steps of 0.02 in ln V), and the shape and atoms relaxed, the pressure changes by +0.25 and −0.21 GPa, which is a bulk modulus of 11.5 GPa. Each 1% of volume changes a by 0.27%, b by 0.39% and c by 0.19%, and the angles too.", "The r²SCAN+rVV10 gap changes by −22 meV when squeezed and by +22 meV when stretched, so dE/d ln V is 1.10 eV and dE/dP is −95.7 meV per GPa.", "The least direct gap changes by −24 meV when squeezed and by +23 meV when stretched, so its dE/d ln V is 1.15 eV and its dE/dP is −100.2 meV per GPa."]}, "run_times": {"this_property": ["r²SCAN+rVV10 relaxation in a fixed cell, 11 runs (54 atoms, 80 k-points): from 49 s (1 step) to 3.4 min (9 steps) on 16 vCPUs, summing to 23 min.", "r²SCAN+rVV10 single point with band energies, 3 runs (54 atoms, 3×3×3 k-mesh): from 22 s (bands at 53 k-points) to 31 s (bands at 62 k-points) on 16 vCPUs (Intel Xeon), summing to 79 s.", "Together these used 6.4 vCPU-hours."]}}